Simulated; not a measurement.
{"formula": "CeCo3B2", "space_group": "P6/mmm", "property": "the elastic constants, and the bulk, shear and Young's moduli, in a hybrid", "method": {"name": "small strains in a hybrid, starting from the crystal as relaxed in HSEsol", "program": "dft", "run_in": "HSEsol", "in_general": "The crystal is strained slightly along each independent direction, in the hybrid that relaxed it and its own magnetic order. Each cell's atoms are relaxed on a coarse k-mesh, and r²SCAN's change of stress on a fine one corrects for that, except in a magnetic or correlated insulator, or where a strain nearly closes r²SCAN's gap. The moduli are Hill's means at 0 K. The DFT code relaxes the crystal and each strained cell's atoms, and gives the stresses. Our own scripts combine them and fit the constants."}, "caution": "Some of these results are doubtful; see the notes after them.", "values": {"bulk_modulus_in_GPa": 159, "shear_modulus_in_GPa": 128, "Young's_modulus_in_GPa": 303}, "structure": {"cell": {"a": 5.14, "c": 2.87}, "sites": [["Ce", "1a", 0, 0, 0], ["Co", "3g", 0.5, 0, 0.5], ["B", "2c", "1/3", "2/3", 0]], "relaxed_in": "HSEsol", "starting_structure": "a measured one from the Crystallography Open Database"}, "notes_on_the_results": {"notes": ["The DFT code strained the relaxed crystal in HSEsol. Its largest moment is 1.20 μB. Its stresses are corrected for a coarse k-mesh by runs of r²SCAN. r²SCAN has next to no gap there, so that correction is rough. HSE06 is poor for d metals. In a magnetic alloy or element, HSEsol has several states of the d orbitals, and one of lower symmetry may lie below this one. In our tests in HSE06 one did in four of eight such metals, by 0.04 to 0.21 eV per atom.", "Elastic constants in GPa (atoms relaxed under strains of about 2%, x along a and y in the plane of a and b, averaged over magnetic domains): C₁₁ = 309, C₁₂ = 66.9, C₁₃ = 91.5, C₃₃ = 313, C₄₄ = 149.", "A polycrystal, by Hill's mean: bulk modulus 159 GPa, shear modulus 128 GPa, Young's modulus 303 GPa, Poisson's ratio 0.18.", "With 324 k-points on the coarse mesh in place of 225, the bulk and shear moduli are 157 and 126 GPa, and single strains' stiffnesses move by up to 5%.", "Held at the hybrid's lattice and not its own, and with its atoms relaxed, r²SCAN gives a bulk modulus of 205 GPa and a shear modulus of 125 GPa."], "on_the_method": {"caveats": ["The DFT code strained the relaxed crystal in HSEsol. Its largest moment is 1.20 μB. Its stresses are corrected for a coarse k-mesh by runs of r²SCAN.", "With 324 k-points on the coarse mesh in place of 225, the bulk and shear moduli are 157 and 126 GPa, and single strains' stiffnesses move by up to 5%.", "r²SCAN has next to no gap there, so that correction is rough. HSE06 is poor for d metals. In a magnetic alloy or element, HSEsol has several states of the d orbitals, and one of lower symmetry may lie below this one. In our tests in HSE06 one did in four of eight such metals, by 0.04 to 0.21 eV per atom."]}}, "run_times": {"this_calculation": ["r²SCAN relaxation in a fixed cell for the elastic constants, 14 runs (6 atoms, 3,887 k-points, spin-polarised): from 82 s to 9.1 min (both of those: 3 steps) on 16 vCPUs, summing to 57 min.", "HSEsol relaxation in a fixed cell for the elastic constants, 7 runs (6 atoms, 225 k-points, spin-polarised): from 3.2 min (1 step) to 13 min (3 steps) on 16 vCPUs, summing to 51 min.", "r²SCAN single point for the elastic constants, 26 runs (6 atoms, spin-polarised): from 15 s (225 k-points) to 48 s (324 k-points) on 4 vCPUs (AMD EPYC), summing to 13 min.", "r²SCAN single point for the elastic constants, 14 runs (6 atoms, 3,887 k-points, spin-polarised): 53 s to 2.5 min each on 16 vCPUs, summing to 22 min.", "HSEsol single point for the elastic constants, 6 runs (6 atoms, 324 k-points, spin-polarised): 5.1 to 11 min each on 16 vCPUs, summing to 42 min.", "Together these used 47 vCPU-hours."]}}